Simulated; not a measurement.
{"formula": "BaAuSn2", "space_group": "C2/c", "property": "optical response and colour of a metal", "method": {"name": "r²SCAN", "program": "dft", "known_error": "In our tests on 21 metals, its reflectance near 633 nm missed the measured one by 4 percentage points in the median, but by 19 to 28 in copper, TiN and AuAl₂, and in an earlier test by 38 in VN."}, "notes": ["The spectrum is that of independent particles, without local fields or spin–orbit coupling. The free electrons' damping isn't calculated, but taken as 0.1 eV. The transitions between bands are smeared by 0.1 eV, and their lifetimes, which would smooth peaks and dips, are left out.", "A reflectance is a flat surface's at normal incidence, and the colour is that of its mirror reflection in daylight. They and ε are means over polarisations. The film is free-standing and has that mean ε, and the sunlight is AM1.5G. The sphere is far smaller than the wavelength, and a value for a range is a mean over photon energy.", "r²SCAN puts the filled d bands of Au too high, so any transitions from them begin too low, in a true metal by some tenths of an eV.", "The lowest plasmon is taken as the first energy at which ε₁ rises through zero with an ε₂ under 2, or under 5 if that zero is sharp. The strongest peak of energy loss can lie far higher. Over 8 eV ε₁ often grazes zero, so the plasmon can be many eV wide, and another zero could have counted. Its energy hasn't been tested against measurement."], "structure": {"cell": {"a": 6.712, "b": 11.867, "c": 6.494, "beta": 114.47}, "sites": [["Ba", "4e", 0, 0.1159, 0.25], ["Au", "4e", 0, 0.7868, 0.25], ["Sn", "8f", 0.0923, 0.3851, 0.0748]], "relaxed_in": "r²SCAN", "starting_structure": "a calculated one from the Alexandria database"}, "values": {"unscreened_plasma_energy_of_free_electrons_eV": 3.28, "least_unscreened_plasma_energy_over_polarisations_eV": 2.69, "polarisation_of_plasmon_and_onset": "in the direction in which the crystal conducts best", "lowest_plasmon_eV": 11.27, "interband_onset_eV": null, "reflectance_percent": {"450 nm": 52, "550 nm": 53, "633 nm": 53, "650 nm": 52}, "permittivity_at_633_nm": {"ε1": 2.0, "ε2": 21}, "interband_ε2": {"0.5 eV": 40, "0.75 eV": 29, "1 eV": 24, "1.25 eV": 24, "1.5 eV": 24, "2 eV": 21, "3 eV": 13, "5 eV": 5.8}, "colour_CIELAB": {"L*": 78, "a*": -1, "b*": 1, "C*": 2}, "sunlight_absorbed_by_an_opaque_piece_percent": 45, "daylight_through_a_10_nm_film_percent": 23, "width_of_hyperbolic_range_eV": 0.0, "absorption_of_a_small_sphere_in_water_um2_per_um3": {"400 to 700 nm": 16, "700 to 1350 nm": 5.7}, "mean_interband_ε2_from_800_to_2500_nm": 27}, "ground_state": {"method": "r²SCAN", "program": "dft", "energy_above_hull_meV_per_atom": 49, "magnetic_order": "none"}, "notes_on_the_results": {"notes": ["The free electrons' plasma energy is 3.28 eV (4.1 at 19° from a, 2.9 at 44° from c and 2.7 along b). The plasmon is given for light polarised in the direction in which the crystal conducts best. That polarisation's ε₁ first rises through zero at 1.23 eV, but with an ε₂ of 19 that is too damped to count as a plasmon. The lowest zero that is sharp, or has little loss, is the plasmon at 11.27 eV.", "For light polarised in the direction in which the crystal conducts best, the ε₂ of the transitions between bands is already over 1 at 0.3 eV, the lowest energy that is looked at, so no onset is given. A clear window, in which it stays under 1 just above the plasmon, is looked for only where the plasmon lies under 5 eV.", "At 633 nm, depending on the polarisation, the reflectance runs from 49 to 56%, a contrast of 7 points.", "The absorption of a small sphere of it in water has no strong, clear peak between 0.5 and 5 eV, but rises to 88 μm² per μm³ by 5 eV. The sphere's plasmon needs ε₁ near −3.5 and a small ε₂.", "From 1.98 eV to 3.15 eV, ε₁ is negative for one polarisation and positive for another, and that is the widest of several such stretches. But to count as hyperbolic it has to be larger in size than ε₂ in both, and no such range is 0.05 eV wide. Within that stretch it comes nearest at 2.33 eV, where ε is −3.7 + 22i along b and 2.8 + 17i at 40° from c.", "The remaining notes are on the crystal's structure and ground state.", "The crystal lies 49 meV per atom above another structure of this formula, one built by analogy with a form of BaCuSn₂, in space group Cmcm."]}, "run_times": {"this_property": ["r²SCAN single point with independent-particle optics (8 atoms, 294 k-points, 132 bands, k·p interpolation between the k-points): 4.0 min on 4 vCPUs (Intel Xeon)."]}}